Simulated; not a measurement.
{"formula": "Ba5Mg4Ag4", "space_group": "I4/m", "property": "relaxed structure and formation energy", "method": {"name": "r²SCAN", "program": "dft", "known_error": "On alloys and other crystals with few anions or none in our tests, it missed measured formation enthalpies by 0.05 eV per atom and volumes by 1.5% on average. Its competing phases and elements may have used any of our builds. Put on one zero, their energies agreed within 0.13 meV per atom in nine of ten, but about one magnetic run in fifty ended in another state."}, "notes": ["A learned potential took the relaxation's first steps, and DFT finished it. No distortion of lower symmetry was looked for, except any that an order of spins or orbitals brings, so the crystal may be unstable against one.", "The hull is built from a list of measured and predicted phases of these elements, in the same method. Most of those were relaxed by a learned potential and then loosely by DFT, which in a few left the potential's cell as it was.", "In our tests the cohesive energies of 22 transition metals missed by 0.4 eV per atom on average, and a compound carries its elements' errors in proportion.", "The states at the Fermi level are averaged over about 0.1 eV.", "A label such as Ba1 counts that element's sites, in the structure's order.", "The formation energy is relative to bcc Ba, hcp Mg and fcc Ag.", "Our list of phases has no other structure of this formula, so none was compared."], "values": {"formation_energy_eV_per_atom": -0.17, "energy_above_hull_meV_per_atom": 34, "cohesive_energy_eV_per_atom": 2.36, "band_gap_eV": 0.0, "states_at_fermi_level_per_eV_per_atom": 0.78, "unenhanced_sommerfeld_coefficient_mJ_per_K2_per_mol_of_atoms": 1.83, "density_g_per_cm3": 4.75, "volume_Å3_per_atom": 32.67, "magnetic_order": "none", "dimensions_of_bonding": 3, "is_polar": false, "nearest_neighbours_Å": {"Mg–Ag": 2.84, "Ba–Ag": 3.41}, "neighbours": {"Ba1": "4 Ag at 3.71 Å and 8 Ba at 4.06 Å [distorted cuboctahedron]", "Ba2": "5 Ag (1 at 3.41, 2 at 3.56 and 2 at 3.72 Å), 4 Mg (1 at 3.68, 2 at 3.89 and 1 at 4.01 Å) and 4 Ba (2 at 4.06 and 2 at 4.11 Å)", "Mg": "3 Ag (1 at 2.84 and 2 at 2.96 Å), 5 Mg (1 at 3.11 and 4 at 3.29 Å) and 4 Ba (1 at 3.68, 2 at 3.89 and 1 at 4.01 Å) [1 more Ag at 3.86 Å]", "Ag": "3 Mg (1 at 2.84 and 2 at 2.96 Å) and 6 Ba at 3.41 to 3.72 Å"}, "lowest_mixture_of_other_formulas": [{"formula": "BaAg", "space_group": "Pnma", "share_of_atoms": 0.462, "formation_energy_eV_per_atom": -0.267, "structure_is_from": "the Materials Project"}, {"formula": "BaMg2Ag", "space_group": "Cmcm", "share_of_atoms": 0.308, "formation_energy_eV_per_atom": -0.19, "structure_is_from": "Alexandria"}, {"formula": "BaMg2", "space_group": "P6_3/mmc", "share_of_atoms": 0.231, "formation_energy_eV_per_atom": -0.097, "structure_is_from": "the Materials Project"}], "energy_above_that_mixture_meV_per_atom": 34}, "structure": {"cell": {"a": 13.175, "c": 4.893}, "sites": [["Ba", "2a", 0, 0, 0], ["Ba", "8h", 0.2932, 0.3676, 0], ["Mg", "8h", 0.0976, 0.5666, 0], ["Ag", "8h", 0.051, 0.2771, 0]], "relaxed_in": "r²SCAN", "before_relaxation": {"source": "a calculated one from the Alexandria database", "space_group": "I4/m", "cell": {"a": 13.367, "c": 4.836}, "sites": [["Ba", "2a", 0, 0, 0], ["Ba", "8h", 0.2928, 0.3682, 0], ["Mg", "8h", 0.0982, 0.5689, 0], ["Ag", "8h", 0.0512, 0.2741, 0]]}}, "notes_on_the_results": {"notes": ["The relaxed crystal is itself among the listed phases, one from Alexandria.", "No lower state came from starting with parallel spins."]}, "run_times": {"relaxation_and_ground_state": ["The learned potential PET-MAD, first guess at the structure, which DFT may not use (13 atoms): 9 s on 4 vCPUs (Intel Xeon).", "r²SCAN single point, 4 runs (13 atoms): from 11 s (81 k-points, light settings) to 42 s (24 k-points, spin-polarised) on 4 vCPUs (AMD EPYC), summing to 1.7 min.", "r²SCAN single point (13 atoms, 320 k-points): 11 s on 16 vCPUs (AMD EPYC).", "r²SCAN relaxation (13 atoms, 96 k-points, 5 steps): 13 s on 16 vCPUs (AMD EPYC).", "r²SCAN single point with band energies (13 atoms, 135 k-points, bands at 101 k-points): 20 s on 16 vCPUs (AMD EPYC).", "Together these used 19 vCPU-minutes."]}}